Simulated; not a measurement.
{"formula": "Ti8GeSi7", "space_group": "P-1", "property": "vacancy", "of": {"defect": "Ti vacancy", "site": ["Ti", "2i", 0.0871, 0.405, 0.1279], "charge": 0}, "method": {"name": "r²SCAN supercell, relaxed in a fixed cell", "program": "dft", "known_error": "In 25 pure metals the vacancy's energy was 0.3 eV from the measured one on average and up to 1.1 eV off; no alloy or metallic compound was checked, and of magnetic compounds only two oxides, whose O vacancies were 0.3 and 0.9 eV too high."}, "notes": ["It is in a supercell of 64 atoms that repeats every 9.8 Å.", "In the compound the chemical potential of Ti is at most its element's, and wherever it is lower, the vacancy costs less by as much.", "An element's sites are numbered in the order in which the structure lists them."], "values": {"formation_energy_with_its_atom_put_in_its_element_eV": 3.02, "the_same_with_no_atom_moved_eV": 3.3, "element_as": "ω-Ti (space group P6/mmm, lower in r²SCAN than its usual form)", "change_of_net_moment_muB": 0.0}, "structure": {"cell": {"a": 8.227, "b": 8.233, "c": 8.837, "alpha": 110.16, "beta": 110.12, "gamma": 105.11}, "sites": [["Ti", "2i", 0.0361, 0.2114, 0.3754], ["Ti", "2i", 0.0871, 0.405, 0.1279], ["Ti", "2i", 0.1625, 0.8411, 0.3771], ["Ti", "2i", 0.2143, 0.0393, 0.1246], ["Ti", "2i", 0.2862, 0.4585, 0.872], ["Ti", "2i", 0.3359, 0.6592, 0.6243], ["Ti", "2i", 0.4129, 0.0894, 0.8751], ["Ti", "2i", 0.4608, 0.2888, 0.6227], ["Ge", "2i", 0.2594, 0.7118, 0.1248], ["Si", "2i", 0.0121, 0.4679, 0.625], ["Si", "2i", 0.0934, 0.1368, 0.8748], ["Si", "2i", 0.1565, 0.112, 0.625], ["Si", "2i", 0.2382, 0.7831, 0.8725], ["Si", "2i", 0.344, 0.3869, 0.3751], ["Si", "2i", 0.4068, 0.3622, 0.1249], ["Si", "2i", 0.49, 0.0353, 0.3773]], "relaxed_in": "r²SCAN", "starting_structure": "an ordered model of a disordered alloy, made by putting other elements into a structure from the Materials Project or the Crystallography Open Database and relaxing it with the learned potential PET-OMat"}, "ground_state": {"method": "r²SCAN", "program": "dft", "energy_above_hull_meV_per_atom": 8, "magnetic_order": "none"}, "notes_on_the_results": {"notes": ["Of the sites that DFT relaxed, the cheapest is Ti2.", "Relaxing moves the nearest atoms: 5 Si by 0.07 Å inwards on average; 2 Ge by 0.15 Å inwards on average.", "A learned potential (PET-OMat) gave DFT its first guesses, and found no other low minimum by pushing the atoms around this vacancy. Also relaxed: Ti3, 0.22 eV higher (its largest move is Ge's 0.16 Å); Ti8, 0.23 eV higher (its largest move is Ge's 0.15 Å); Ti5, 0.24 eV higher (its largest move is Ge's 0.15 Å); Ti7, 0.30 eV higher; Ti4, 0.32 eV higher; Ti6, 0.38 eV higher; Ti1, 0.41 eV higher. That comparison is only on the relaxation's coarser k-points."]}, "run_times": {"this_property": ["The learned potential PET-OMat, relaxations of a supercell with a vacancy (63 atoms, 8 defect positions): 4.6 min on 16 vCPUs (AMD EPYC).", "r²SCAN relaxation in a fixed cell (63 atoms, 16 k-points, 5 steps): 4 s on one H100 GPU.", "r²SCAN relaxation in a fixed cell, 8 runs (16 k-points): from 33 s (63 atoms, 4 steps) to 2.2 min (63 atoms, 5 steps) on 16 vCPUs, summing to 7.9 min.", "r²SCAN single point, 25 runs: from 25 s (32 atoms, 32 k-points) to 7.7 min (63 atoms, 16 k-points, spin-polarised) on 4 vCPUs, summing to 91 min.", "r²SCAN single point (32 atoms, 288 k-points): 4 s on one H100 GPU.", "r²SCAN single point (63 atoms, 144 k-points): 2.9 min on 16 vCPUs (AMD EPYC).", "Together these used 10 vCPU-hours and 8 s of an H100.", "Its runs, timed or not, include those on the perfect crystal, but not any shared ones behind its element's energy."]}}